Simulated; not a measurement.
{"title": "the first reaction of F₂ near the Si–Si dimer bond of (*Si)₂(*SiH)SiH, on Si(100)-(2×1), with one H on each dimer atom (strained by +2%)", "sort": "an etchant's first reaction at a bond", "process": "chemical etching, by neutral molecules or atoms in a vacuum, with no ions, light or solvent", "equation": "the surface + F₂(g) → F (on a further Si51 and a further Si56) + F (on the site's own Si49), with the surface's Si51–Si56 parted", "notation": "A star marks an atom that is bound to the rest of the solid, a dot a dangling bond, and (g) one molecule or atom in the gas.", "surface": "Si(100)-(2×1), with one H on each dimer atom. The slab was stretched by 2% along both directions of its plane, and its held atoms kept their heights.", "molecules": ["F₂, fluorine"], "method": {"slab": "The slab was cut from the bulk crystal, with 7 atomic layers and an H-capped back. The lowest 2 layers and their H are held. For this record DFT relaxed all but the 32 held atoms of the slab's 80 (Si₅₆H₂₄), in a periodic cell of 11.09 by 11.09 Å at 90° (1.23 nm²) that is 25 Å high. The cell's sides and the held atoms' places were set beforehand, with our DFT code, another plane-wave PAW code.", "dft": "Plane-wave PAW DFT in VASP 6.6.1, with a cutoff of 500 eV, a 2×2 mesh of k-points shifted from Γ by 0.5 and 0.5 of a step, Gaussian smearing of 0.01 eV and a dipole correction. Each gas is one molecule in a box, at the same cutoff. The PAW datasets are VASP's F_GW_new, H_GW and Si, whose projectors are applied in real space on slabs. Structures were converged on r²SCAN+rVV10's own forces, to 0.03 eV/Å unless a doubt says otherwise, by our optimiser, in which a learned potential only chooses the next point. Each energy is then a single point from a fresh start, with its total moment held at a whole number. Where a closed shell on a slab had orbitals that polarise easily, or a narrow gap, a start with opposed moments was tried too, and a triplet if that won, if the gap was narrow or, in r²SCAN+rVV10, if one atom had filled and empty levels close together. A molecule with a small gap was tried at other total moments. Other methods began from r²SCAN+rVV10's moments, and on a slab kept an open shell's total. The lowest state is given, and that search can miss a lower one. The values in HSE06-D3(BJ), rev-vdW-DF2 and RPBE are such single points on r²SCAN+rVV10's structures, and not those methods' own minima or saddles. RPBE has no dispersion term, so can put a state that dispersion binds, as it does a large adsorbed molecule, far too high. Short launches in RPBE start each run, seed its spins, and print the charges of r²SCAN+rVV10's orbitals, which they then hold still. Their energies and forces, of which VASP can warn, aren't used. HSE06's exact exchange is on VASP's coarser grid (PRECFOCK = Fast), which by an estimate puts about 1% of such cases off by 0.02 to 0.05 eV, or over 10% of a small value.", "search": "Paths were searched with the potential PET-MAD (PET-MAD-S 1.6, learned from r²SCAN without spin), with D3(BJ) added. From 3 choices of reacting atoms it relaxed 80 poses with the bonds half made, tried to climb from 16 of them to saddles, and drove the bonds from 10 other starts, and found 10 paths, repeats included. The choices were of these sorts: end on; side on. One of the lowest paths was then tried in DFT. A lower path, or another reaction altogether, may exist. Any barrier between the gas and the path's start wasn't searched for in DFT. Beside those counts, a second search from 40 new starts, with another learned potential, offered DFT no further path. Paths that begin after some other reaction were refused.", "zero_point_terms": "They are harmonic, from the vibrations of 10 atoms at and around the reacting bonds, with all the others held. DFT's are from central differences of 0.03 Å, which soften the turning of an X–H, so that a free H₂'s or HF's reads up to about 200i cm⁻¹. "}, "known_errors": ["Where 17 saddles from the same search were set against experiments, mostly for small molecules on silicon and metals, r²SCAN+rVV10's energy from the gas was off by 0.38 eV on average (70% of their mean size), and too low in 16. Against seven measured activation energies of eliminations from silanes, halodisilanes and germanes in the gas, r²SCAN+rVV10 with zero-point terms was off by 0.18 eV on average (8%), and missed our mark on the changes between like reactions (0.28 eV off, or about 100% of their mean size). On those molecules ωB97M-V (7%) and CCSD(T) (5%) met our marks. The highest step of one atom's removal didn't predict the measured activation energies of eight whole etches of Si and SiO₂, and missed our mark. Three of those, all by halogens or their atoms, had a stage for which no path to a stable product was found, and the other five were off by 0.8 eV on average (about 80%). These checks, and any counts of repeated searches, are from calculations in our DFT code, another code. The quickest 26 of 28 steps that were searched afresh in both codes had the same sort of outcome, though in one a search found only a part of the path. Their r²SCAN+rVV10 barriers and other energies differed by a mean 0.018 eV (under 2%), and by at most 0.05 eV but for two reaction energies (0.13 and 0.28 eV), whose searches probably found different products. The other 2 weren't compared.", "In a random 44 steps with a whole barrier, a harder search from another seed moved that by a mean 0.04 eV (3%), and lowered no highest saddle by over 0.05 eV, but in two it found only a barrier 0.3 or 0.5 eV (5 or 48%) higher. Of eight with a partial or stray path, it lowered one by 1.05 eV (75% of those barriers' mean). Of 11 with no barrier, it gave a saddle in one. ", "Energies are electronic ones, extrapolated to no smearing, with no zero-point, thermal or entropy terms and no spin–orbit coupling. They hold for this slab and coverage, and the slab's size wasn't varied for this case.", "Only this bond was searched, so the etchant may react more easily at another. "], "doubts": ["This is the flat monohydride, whereas a wafer that was last cleaned in HF is rougher and richer in H.", "Some of these results are doubtful; see the notes after them."], "reacting_bonds": {"mechanism_searched": "A search for the cleavage of just this bond found no path from the whole etchant and surface. So this one asked only for one F–F bond's parting beside it, and the equation tells what followed.", "how_the_search_began": "side on", "bonds_to_break": ["F81–F82"], "pairs_that_the_search_drew_together": ["Si49–F81", "Si52–F82"], "bonds_free_to_break_or_stay": ["Si49–Si52"]}, "outcome": "No barrier was found along this path. DFT followed it downhill to the reacted state. It starts 0.11 eV below the reactants apart, with the gas's nearest atom 2.8 Å from one of the surface's.", "values": [{"quantity": "barrier from the path's start to its end", "definition": "No saddle was found, in r²SCAN+rVV10. The other methods didn't test that.", "eV": {"r²SCAN+rVV10": 0.0}}, {"quantity": "reaction energy", "definition": "The energy of the path's end less that of the reactants apart. It's negative where the step releases energy. The product is the minimum in which this path ends, and may not be the lowest.", "eV": {"r²SCAN+rVV10": -5.96, "HSE06-D3(BJ)": -5.7, "rev-vdW-DF2": -5.73, "RPBE": -5.05}, "agreement": "The slab's 3 methods with dispersion agree on the sign, and span 0.26 eV, or 4% of r²SCAN+rVV10's value. RPBE, without dispersion, has the same sign as r²SCAN+rVV10.", "zero_point_term_to_add_eV": {"r²SCAN+rVV10": 0.05}}], "states": {"about": "All of these are r²SCAN+rVV10's, unless a key names another method. An atom's number is its place in the cell, and a bonded neighbour is any atom within about 1.3 times the sum of the covalent radii, which at a saddle can be a mere contact. Energies count from the surface before the step, with any arriving gas far away. Stiff vibrations are the harmonic ones above 1300 cm⁻¹, of the atoms around the reacting bonds alone. A slab's gap and edges are those of the whole thin slab at its k-points, surface states and underside included, so they aren't the material's own. Those points omit Γ, so they can overstate even the slab's gap, and serve only to compare states. Where a molecule has no bound empty level, its LUMO is a state of its box. The dipole is the whole cell's, and is positive where its positive end is on top. Bader's charges are left out where their basins were doubtful, and on a slab with covalent bonds between like atoms, where their signs can mislead. Hirshfeld's are on another scale, and are usually several times smaller. ", "in_order": [{"state": "the surface before the step", "is": "a minimum", "lengths_Å": {"Si49–Si52": 2.42}, "stiff_vibrations_per_cm": [2151, 2158], "bonded_neighbours_Å": {"Si49": "H73 1.49, Si48 2.38, Si41 2.38, Si52 2.42", "Si52": "H76 1.49, Si44 2.38, Si43 2.38, Si49 2.42"}, "hirshfeld_charges_e": {"Si49": 0.07, "Si52": 0.07}, "gap_eV": {"r²SCAN+rVV10": 1.65, "HSE06-D3(BJ)": 2.08}, "band_edges_from_the_vacuum_eV": {"r²SCAN+rVV10": {"highest_filled": -5.44, "lowest_empty": -3.79}, "HSE06-D3(BJ)": {"highest_filled": -5.67, "lowest_empty": -3.59}}, "dipole_e_Å": 0.04}, {"state": "the arriving gas", "is": "a molecule of F₂", "lengths_Å": {"F81–F82": 1.4}, "bonded_neighbours_Å": {"F81": "F82 1.40", "F82": "F81 1.40"}, "hirshfeld_charges_e": {"F81": 0.0, "F82": 0.0}, "homo_lumo_gap_eV": {"r²SCAN+rVV10": 4.66, "HSE06-D3(BJ)": 7.13}}, {"state": "the path's start", "is": "no minimum, but the point from which DFT's free relaxation began, as the potential's search placed it", "energy_eV": -0.11, "lengths_Å": {"F81–F82": 1.42, "Si49–F81": 3.57, "Si52–F82": 3.96, "Si49–Si52": 2.42}}, {"state": "the path's end", "is": "a minimum", "energy_eV": -5.96, "lengths_Å": {"F81–F82": 2.67, "Si49–F81": 3.9, "Si52–F82": 2.86, "Si49–Si52": 2.42}, "stiff_vibrations_per_cm": [2148, 2154], "bonded_neighbours_Å": {"Si49": "H73 1.49, F82 1.71, Si48 2.40, Si52 2.42, Si41 2.66", "Si52": "H76 1.49, Si44 2.36, Si43 2.39, Si49 2.42", "F81": "Si51 1.79, Si56 1.81", "F82": "Si49 1.71"}, "hirshfeld_charges_e": {"Si49": 0.14, "Si52": 0.07, "F81": -0.06, "F82": -0.23}, "gap_eV": {"r²SCAN+rVV10": 1.22, "HSE06-D3(BJ)": 1.63}, "dipole_e_Å": -0.07, "other_bonds_since_the_reactants": "Si49–F82, Si51–F81 and Si56–F81 formed, and Si51–Si56 parted"}]}, "structures": {"about": "Positions in Å of the reacting groups and the atoms that hold them, with the vacuum along +z. The minima and saddles are r²SCAN+rVV10's. The slab is periodic in its plane, so two bonded atoms may be printed a cell apart.", "the path's start": "Si41 4.25 6.84 13.63; Si43 4.08 1.48 13.64; Si44 6.85 4.25 13.63; Si48 1.48 4.08 13.64; Si49 3.31 5.02 14.83; Si51 2.25 0.54 14.83; Si52 5.02 3.31 14.83; Si56 0.54 2.25 14.83; H73 2.95 5.40 16.22; H76 5.40 2.95 16.22; F81 3.01 2.98 17.74; F82 3.83 3.80 18.57", "the path's end": "Si41 4.15 6.68 13.74; Si43 4.15 1.50 13.63; Si44 6.85 4.25 13.62; Si48 1.47 4.17 13.66; Si49 3.18 4.72 15.25; Si51 2.58 0.18 14.80; Si52 5.10 3.29 14.88; Si56 0.14 2.58 14.78; H73 3.06 5.75 16.31; H76 5.57 2.78 16.21; F81 1.29 1.30 15.35; F82 2.59 3.46 16.25"}, "notes_on_the_results": {"doubts": ["By the path's end, Si51–Si56 parted too. The search didn't ask for that, and the energies include it."]}, "run_times": ["r²SCAN+rVV10 relaxation in VASP, with the learned potential PET-MAD choosing the steps (80 atoms): 465 s on 16 vCPUs (AMD EPYC).", "r²SCAN+rVV10 single point in VASP, after a rough start in RPBE, 7 runs (80 to 82 atoms): 220 to 9,381 s each on 32 vCPUs (AMD EPYC, Intel Xeon).", "search for the step's paths with the learned potential PET-MAD and D3(BJ), 2 runs (82 atoms): 836 to 3,762 s each on 16 vCPUs (AMD EPYC).", "starts for a second search with the learned potential PET-MAD and D3(BJ), 2 runs (82 atoms): 234 to 241 s each on 8 vCPUs (AMD EPYC).", "searches for saddles and their ends with a learned potential, and not DFT, 2 runs (82 atoms): 44 to 230 s each on one shared H100.", "r²SCAN+rVV10 relaxation in VASP, with the learned potential PET-MAD choosing the steps, 4 runs (80 to 82 atoms): 173 to 381 s each on 32 vCPUs (AMD EPYC).", "r²SCAN+rVV10 relaxation of a molecule in VASP, with the learned potential PET-MAD choosing the steps (2 atoms): 123 s on 8 vCPUs (AMD EPYC).", "r²SCAN+rVV10 single point of a molecule in VASP, after a rough start in RPBE (2 atoms): 95 s on 8 vCPUs (AMD EPYC).", "r²SCAN+rVV10 search for saddles and their ends in VASP, with the learned potential PET-MAD choosing the steps, 2 runs (82 atoms): 6,588 to 25,794 s each on 32 vCPUs (AMD EPYC, Intel Xeon).", "search for the lowest product with the learned potential PET-MAD and D3(BJ) (82 atoms): 184 s on 16 vCPUs (Intel Xeon).", "rev-vdW-DF2 single point of a molecule in VASP, after a rough start in RPBE (2 atoms): 82 s on 8 vCPUs (AMD EPYC).", "RPBE single point of a molecule in VASP, after a rough start in RPBE (2 atoms): 48 s on 8 vCPUs (AMD EPYC).", "HSE06-D3(BJ) single point of a molecule in VASP, after a rough start in RPBE (2 atoms): 30 s on 8 vCPUs (AMD EPYC).", "rev-vdW-DF2 single point in VASP, after a rough start in RPBE, 4 runs (80 to 82 atoms): 204 to 283 s each on 16 vCPUs (AMD EPYC, Intel Xeon).", "RPBE single point in VASP, after a rough start in RPBE, 4 runs (80 to 82 atoms): 126 to 192 s each on 16 vCPUs (AMD EPYC, Intel Xeon).", "HSE06-D3(BJ) single point in VASP, after a rough start in RPBE, 4 runs (80 to 82 atoms): 385 to 718 s each on 32 vCPUs (AMD EPYC).", "r²SCAN+rVV10 force constants by finite differences in VASP, 3 runs (80 to 82 atoms): 3,496 to 6,293 s each on 32 vCPUs (AMD EPYC).", "r²SCAN+rVV10 force constants by finite differences in VASP (2 atoms): 323 s on 8 vCPUs (AMD EPYC).", "search for open lines to the bond with the learned potential PET-MAD and D3(BJ) (82 atoms): 301 s on 16 vCPUs (Intel Xeon).", "search for an intact product with the learned potential PET-MAD and D3(BJ) (82 atoms): 275 s on 16 vCPUs (AMD EPYC)."]}